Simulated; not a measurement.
{"series": "On β-Si₃N₄(0001) with 6.0 F and 6.0 NH per nm², a compound of Si hands one Cl to one Si atom, and leaves with one of the surface's halogen atoms", "what_changes": "the ligands that stay", "about": "These values are gathered from the members' own records, and the series may have further members that aren't given here. A pair of members is compared in the methods that have both. The methods disagree on it if two put it in opposite orders, each by more than any stated margin, and it's otherwise too close to tell if one is within that margin. Signs are counted likewise. A percentage is null where the mean size is within the margin. Agreement between methods doesn't show that they're right.", "quantities": [{"quantity": "the barrier from the lowest earlier minimum on the surface to the saddle, in eV", "methods_and_checks": ["A model of a step in thermal atomic layer etching. Materials and reagents are varied systematically, so this pair needn't be a known or workable etch. A star marks what is bound to the surface. Each gas is the one written molecule, though some would condense or form dimers, as those of Al and Ga do strongly. Plane-wave PAW DFT on slabs in the DFT code, with no zero-point terms. A learned potential proposed the structures, r²SCAN+rVV10 converged them, and any other method is a single point on those. This sort missed our check against the temperatures at which chlorosilanes begin to exchange Cl for F on fluoride powders, which tests only an order. Over 14 cases, the path's highest point over the free reagent in r²SCAN+rVV10 put 16 of 22 like pairs (73%) in the measured order, where the mark was 75% and chance gives 50%. No other reagent or sort of surface was tested. Si(CH₃)₄, which doesn't react, lay above SiCl₄ on 5 of the 5 fluorides that have both values, where the mark was 5 of 6. No single step's measured barrier was found. RPBE has no dispersion term, so can put a state that dispersion binds, as it does a large adsorbed molecule, far too high. The methods' agreement is therefore also counted without it. A value “on a cluster” is a hybrid's on the slab, corrected to the named method on a cluster that is cut from it, and so isn't independent of that hybrid's. A search with twice the effort and another seed led DFT to a highest saddle or a product over 0.1 eV lower in 8 of 28 repeated cases (by up to 1.19 eV), and to another sort of outcome in 3. On bare oxides alone, it found a lower one in 4 of 7. "], "members": [{"member": "SiCl(CH₃)₃", "note": "F* + SiCl(CH₃)₃ → Cl* + SiF(CH₃)₃. Si goes to a terminal F of the same Si atom. Its own record lists a doubt.", "r²SCAN+rVV10": 2.45, "CCSD(T) on a cluster": 2.55, "HSE06-D3(BJ)": 2.46, "rev-vdW-DF2": 2.37, "RPBE": 3.02, "ωB97M-V": 2.4}, {"member": "SiCl₂(CH₃)₂", "note": "F* + SiCl₂(CH₃)₂ → Cl* + SiFCl(CH₃)₂. Si goes to a terminal F of the same Si atom. Its own record lists a doubt.", "r²SCAN+rVV10": 2.21, "CCSD(T) on a cluster": 2.33, "HSE06-D3(BJ)": 2.22, "rev-vdW-DF2": 2.13, "RPBE": 2.79, "ωB97M-V": 2.17}, {"member": "SiCl₃(CH₃)", "note": "F* + SiCl₃(CH₃) → Cl* + SiFCl₂(CH₃). Si goes to a terminal F of the same Si atom. Its own record lists a doubt.", "r²SCAN+rVV10": 2.33, "CCSD(T) on a cluster": 2.47, "HSE06-D3(BJ)": 2.33, "rev-vdW-DF2": 2.25, "RPBE": 2.92, "ωB97M-V": 2.3}, {"member": "SiCl₄", "note": "F* + SiCl₄ → Cl* + SiFCl₃. Si goes to a terminal F of the same Si atom. Its own record lists a doubt.", "r²SCAN+rVV10": 2.39, "CCSD(T) on a cluster": 2.55, "HSE06-D3(BJ)": 2.39, "rev-vdW-DF2": 2.3, "RPBE": 2.94, "ωB97M-V": 2.38}, {"member": "SiHCl(CH₃)₂", "note": "F* + SiHCl(CH₃)₂ → Cl* + SiHF(CH₃)₂. Si goes to a terminal F of the same Si atom. Its own record lists a doubt.", "r²SCAN+rVV10": 2.28, "CCSD(T) on a cluster": 2.39, "HSE06-D3(BJ)": 2.33, "rev-vdW-DF2": 2.19, "RPBE": 2.61, "ωB97M-V": 2.25}], "agreement": {"margin": 0.03, "all methods but CCSD(T) on a cluster and RPBE": {"on_each_member's_sign": {"agree": 5, "disagree": 0}, "on_each_pair's_order": {"agree": 8, "disagree": 0, "too_close_to_tell": 2}}, "all methods": {"on_each_member's_sign": {"agree": 5, "disagree": 0}, "on_each_pair's_order": {"agree": 6, "disagree": 1, "too_close_to_tell": 3}}, "HSE06-D3(BJ) against r²SCAN+rVV10": {"on_each_member's_sign": {"agree": 5, "disagree": 0}, "on_each_pair's_order": {"agree": 9, "disagree": 0, "too_close_to_tell": 1}, "mean_difference": 0.014, "mean_absolute_difference_as_percent_of_the_mean_size": 0.6, "mean_absolute_difference_in_changes_between_members_as_percent_of_their_mean_size": 18.6}, "rev-vdW-DF2 against r²SCAN+rVV10": {"on_each_member's_sign": {"agree": 5, "disagree": 0}, "on_each_pair's_order": {"agree": 10, "disagree": 0}, "mean_difference": -0.084, "mean_absolute_difference_as_percent_of_the_mean_size": 3.6, "mean_absolute_difference_in_changes_between_members_as_percent_of_their_mean_size": 5.1}, "ωB97M-V against r²SCAN+rVV10": {"on_each_member's_sign": {"agree": 5, "disagree": 0}, "on_each_pair's_order": {"agree": 9, "disagree": 0, "too_close_to_tell": 1}, "mean_difference": -0.032, "mean_absolute_difference_as_percent_of_the_mean_size": 1.4, "mean_absolute_difference_in_changes_between_members_as_percent_of_their_mean_size": 15.3}, "CCSD(T) on a cluster against r²SCAN+rVV10": {"on_each_member's_sign": {"agree": 5, "disagree": 0}, "on_each_pair's_order": {"agree": 9, "disagree": 0, "too_close_to_tell": 1}, "mean_difference": 0.126, "mean_absolute_difference_as_percent_of_the_mean_size": 5.4, "mean_absolute_difference_in_changes_between_members_as_percent_of_their_mean_size": 25.4}, "RPBE against r²SCAN+rVV10": {"on_each_member's_sign": {"agree": 5, "disagree": 0}, "on_each_pair's_order": {"agree": 8, "disagree": 1, "too_close_to_tell": 1}, "mean_difference": 0.524, "mean_absolute_difference_as_percent_of_the_mean_size": 22.5, "mean_absolute_difference_in_changes_between_members_as_percent_of_their_mean_size": 93.2}}}, {"quantity": "the largest rise on the whole way from the reactants to the products, any desorption included, in eV", "methods_and_checks": ["A model of a step in thermal atomic layer etching. Materials and reagents are varied systematically, so this pair needn't be a known or workable etch. A star marks what is bound to the surface. Each gas is the one written molecule, though some would condense or form dimers, as those of Al and Ga do strongly. Plane-wave PAW DFT on slabs in the DFT code, with no zero-point terms. A learned potential proposed the structures, r²SCAN+rVV10 converged them, and any other method is a single point on those. This sort missed our check against the temperatures at which chlorosilanes begin to exchange Cl for F on fluoride powders, which tests only an order. Over 14 cases, the path's highest point over the free reagent in r²SCAN+rVV10 put 16 of 22 like pairs (73%) in the measured order, where the mark was 75% and chance gives 50%. No other reagent or sort of surface was tested. Si(CH₃)₄, which doesn't react, lay above SiCl₄ on 5 of the 5 fluorides that have both values, where the mark was 5 of 6. No single step's measured barrier was found. RPBE has no dispersion term, so can put a state that dispersion binds, as it does a large adsorbed molecule, far too high. The methods' agreement is therefore also counted without it. A value “on a cluster” is a hybrid's on the slab, corrected to the named method on a cluster that is cut from it, and so isn't independent of that hybrid's. A search with twice the effort and another seed led DFT to a highest saddle or a product over 0.1 eV lower in 8 of 28 repeated cases (by up to 1.19 eV), and to another sort of outcome in 3. On bare oxides alone, it found a lower one in 4 of 7. "], "members": [{"member": "SiCl(CH₃)₃", "note": "F* + SiCl(CH₃)₃ → Cl* + SiF(CH₃)₃. Si goes to a terminal F of the same Si atom. Its own record lists a doubt.", "r²SCAN+rVV10": 2.45, "CCSD(T) on a cluster": 2.55, "HSE06-D3(BJ)": 2.46, "rev-vdW-DF2": 2.37, "RPBE": 3.25, "ωB97M-V": 2.4}, {"member": "SiCl₂(CH₃)₂", "note": "F* + SiCl₂(CH₃)₂ → Cl* + SiFCl(CH₃)₂. Si goes to a terminal F of the same Si atom. Its own record lists a doubt.", "r²SCAN+rVV10": 2.21, "CCSD(T) on a cluster": 2.33, "HSE06-D3(BJ)": 2.22, "rev-vdW-DF2": 2.13, "RPBE": 3.03, "ωB97M-V": 2.17}, {"member": "SiCl₃(CH₃)", "note": "F* + SiCl₃(CH₃) → Cl* + SiFCl₂(CH₃). Si goes to a terminal F of the same Si atom. Its own record lists a doubt.", "r²SCAN+rVV10": 2.33, "CCSD(T) on a cluster": 2.47, "HSE06-D3(BJ)": 2.33, "rev-vdW-DF2": 2.25, "RPBE": 3.14, "ωB97M-V": 2.3}, {"member": "SiCl₄", "note": "F* + SiCl₄ → Cl* + SiFCl₃. Si goes to a terminal F of the same Si atom. Its own record lists a doubt.", "r²SCAN+rVV10": 2.39, "CCSD(T) on a cluster": 2.55, "HSE06-D3(BJ)": 2.39, "rev-vdW-DF2": 2.3, "RPBE": 3.18, "ωB97M-V": 2.38}, {"member": "SiHCl(CH₃)₂", "note": "F* + SiHCl(CH₃)₂ → Cl* + SiHF(CH₃)₂. Si goes to a terminal F of the same Si atom. Its own record lists a doubt.", "r²SCAN+rVV10": 2.28, "CCSD(T) on a cluster": 2.39, "HSE06-D3(BJ)": 2.33, "rev-vdW-DF2": 2.19, "RPBE": 2.93, "ωB97M-V": 2.25}], "agreement": {"margin": 0.03, "all methods but CCSD(T) on a cluster and RPBE": {"on_each_member's_sign": {"agree": 5, "disagree": 0}, "on_each_pair's_order": {"agree": 8, "disagree": 0, "too_close_to_tell": 2}}, "all methods": {"on_each_member's_sign": {"agree": 5, "disagree": 0}, "on_each_pair's_order": {"agree": 7, "disagree": 1, "too_close_to_tell": 2}}, "HSE06-D3(BJ) against r²SCAN+rVV10": {"on_each_member's_sign": {"agree": 5, "disagree": 0}, "on_each_pair's_order": {"agree": 9, "disagree": 0, "too_close_to_tell": 1}, "mean_difference": 0.014, "mean_absolute_difference_as_percent_of_the_mean_size": 0.6, "mean_absolute_difference_in_changes_between_members_as_percent_of_their_mean_size": 18.6}, "rev-vdW-DF2 against r²SCAN+rVV10": {"on_each_member's_sign": {"agree": 5, "disagree": 0}, "on_each_pair's_order": {"agree": 10, "disagree": 0}, "mean_difference": -0.084, "mean_absolute_difference_as_percent_of_the_mean_size": 3.6, "mean_absolute_difference_in_changes_between_members_as_percent_of_their_mean_size": 5.1}, "ωB97M-V against r²SCAN+rVV10": {"on_each_member's_sign": {"agree": 5, "disagree": 0}, "on_each_pair's_order": {"agree": 9, "disagree": 0, "too_close_to_tell": 1}, "mean_difference": -0.032, "mean_absolute_difference_as_percent_of_the_mean_size": 1.4, "mean_absolute_difference_in_changes_between_members_as_percent_of_their_mean_size": 15.3}, "CCSD(T) on a cluster against r²SCAN+rVV10": {"on_each_member's_sign": {"agree": 5, "disagree": 0}, "on_each_pair's_order": {"agree": 9, "disagree": 0, "too_close_to_tell": 1}, "mean_difference": 0.126, "mean_absolute_difference_as_percent_of_the_mean_size": 5.4, "mean_absolute_difference_in_changes_between_members_as_percent_of_their_mean_size": 25.4}, "RPBE against r²SCAN+rVV10": {"on_each_member's_sign": {"agree": 5, "disagree": 0}, "on_each_pair's_order": {"agree": 9, "disagree": 1}, "mean_difference": 0.774, "mean_absolute_difference_as_percent_of_the_mean_size": 33.2, "mean_absolute_difference_in_changes_between_members_as_percent_of_their_mean_size": 61.0}}}, {"quantity": "the saddle's energy from the gas, in eV", "methods_and_checks": ["A model of a step in thermal atomic layer etching. Materials and reagents are varied systematically, so this pair needn't be a known or workable etch. A star marks what is bound to the surface. Each gas is the one written molecule, though some would condense or form dimers, as those of Al and Ga do strongly. Plane-wave PAW DFT on slabs in the DFT code, with no zero-point terms. A learned potential proposed the structures, r²SCAN+rVV10 converged them, and any other method is a single point on those. This sort missed our check against the temperatures at which chlorosilanes begin to exchange Cl for F on fluoride powders, which tests only an order. Over 14 cases, the path's highest point over the free reagent in r²SCAN+rVV10 put 16 of 22 like pairs (73%) in the measured order, where the mark was 75% and chance gives 50%. No other reagent or sort of surface was tested. Si(CH₃)₄, which doesn't react, lay above SiCl₄ on 5 of the 5 fluorides that have both values, where the mark was 5 of 6. No single step's measured barrier was found. RPBE has no dispersion term, so can put a state that dispersion binds, as it does a large adsorbed molecule, far too high. The methods' agreement is therefore also counted without it. A value “on a cluster” is a hybrid's on the slab, corrected to the named method on a cluster that is cut from it, and so isn't independent of that hybrid's. A search with twice the effort and another seed led DFT to a highest saddle or a product over 0.1 eV lower in 8 of 28 repeated cases (by up to 1.19 eV), and to another sort of outcome in 3. On bare oxides alone, it found a lower one in 4 of 7. "], "members": [{"member": "SiCl(CH₃)₃", "note": "F* + SiCl(CH₃)₃ → Cl* + SiF(CH₃)₃. Si goes to a terminal F of the same Si atom. Its own record lists a doubt.", "r²SCAN+rVV10": 1.99, "CCSD(T) on a cluster": 2.06, "HSE06-D3(BJ)": 1.94, "rev-vdW-DF2": 1.98, "RPBE": 3.25, "ωB97M-V": 1.91}, {"member": "SiCl₂(CH₃)₂", "note": "F* + SiCl₂(CH₃)₂ → Cl* + SiFCl(CH₃)₂. Si goes to a terminal F of the same Si atom. Its own record lists a doubt.", "r²SCAN+rVV10": 1.79, "CCSD(T) on a cluster": 1.88, "HSE06-D3(BJ)": 1.73, "rev-vdW-DF2": 1.77, "RPBE": 3.03, "ωB97M-V": 1.72}, {"member": "SiCl₃(CH₃)", "note": "F* + SiCl₃(CH₃) → Cl* + SiFCl₂(CH₃). Si goes to a terminal F of the same Si atom. Its own record lists a doubt.", "r²SCAN+rVV10": 1.91, "CCSD(T) on a cluster": 2.02, "HSE06-D3(BJ)": 1.84, "rev-vdW-DF2": 1.9, "RPBE": 3.14, "ωB97M-V": 1.85}, {"member": "SiCl₄", "note": "F* + SiCl₄ → Cl* + SiFCl₃. Si goes to a terminal F of the same Si atom. Its own record lists a doubt.", "r²SCAN+rVV10": 2.01, "CCSD(T) on a cluster": 2.15, "HSE06-D3(BJ)": 1.93, "rev-vdW-DF2": 1.98, "RPBE": 3.18, "ωB97M-V": 1.97}, {"member": "SiHCl(CH₃)₂", "note": "F* + SiHCl(CH₃)₂ → Cl* + SiHF(CH₃)₂. Si goes to a terminal F of the same Si atom. Its own record lists a doubt.", "r²SCAN+rVV10": 1.76, "CCSD(T) on a cluster": 1.82, "HSE06-D3(BJ)": 1.74, "rev-vdW-DF2": 1.75, "RPBE": 2.93, "ωB97M-V": 1.68}], "agreement": {"margin": 0.03, "all methods but CCSD(T) on a cluster and RPBE": {"on_each_member's_sign": {"agree": 5, "disagree": 0}, "on_each_pair's_order": {"agree": 8, "disagree": 0, "too_close_to_tell": 2}}, "all methods": {"on_each_member's_sign": {"agree": 5, "disagree": 0}, "on_each_pair's_order": {"agree": 8, "disagree": 1, "too_close_to_tell": 1}}, "HSE06-D3(BJ) against r²SCAN+rVV10": {"on_each_member's_sign": {"agree": 5, "disagree": 0}, "on_each_pair's_order": {"agree": 8, "disagree": 0, "too_close_to_tell": 2}, "mean_difference": -0.056, "mean_absolute_difference_as_percent_of_the_mean_size": 3.0, "mean_absolute_difference_in_changes_between_members_as_percent_of_their_mean_size": 20.0}, "rev-vdW-DF2 against r²SCAN+rVV10": {"on_each_member's_sign": {"agree": 5, "disagree": 0}, "on_each_pair's_order": {"agree": 8, "disagree": 0, "too_close_to_tell": 2}, "mean_difference": -0.016, "mean_absolute_difference_as_percent_of_the_mean_size": 0.8, "mean_absolute_difference_in_changes_between_members_as_percent_of_their_mean_size": 7.1}, "ωB97M-V against r²SCAN+rVV10": {"on_each_member's_sign": {"agree": 5, "disagree": 0}, "on_each_pair's_order": {"agree": 8, "disagree": 0, "too_close_to_tell": 2}, "mean_difference": -0.066, "mean_absolute_difference_as_percent_of_the_mean_size": 3.5, "mean_absolute_difference_in_changes_between_members_as_percent_of_their_mean_size": 14.3}, "CCSD(T) on a cluster against r²SCAN+rVV10": {"on_each_member's_sign": {"agree": 5, "disagree": 0}, "on_each_pair's_order": {"agree": 8, "disagree": 0, "too_close_to_tell": 2}, "mean_difference": 0.094, "mean_absolute_difference_as_percent_of_the_mean_size": 5.0, "mean_absolute_difference_in_changes_between_members_as_percent_of_their_mean_size": 28.6}, "RPBE against r²SCAN+rVV10": {"on_each_member's_sign": {"agree": 5, "disagree": 0}, "on_each_pair's_order": {"agree": 8, "disagree": 0, "too_close_to_tell": 2}, "mean_difference": 1.21, "mean_absolute_difference_as_percent_of_the_mean_size": 64.2, "mean_absolute_difference_in_changes_between_members_as_percent_of_their_mean_size": 35.7}}}, {"quantity": "the adsorption energy, in eV", "methods_and_checks": ["A model of a step in thermal atomic layer etching. Materials and reagents are varied systematically, so this pair needn't be a known or workable etch. A star marks what is bound to the surface. Each gas is the one written molecule, though some would condense or form dimers, as those of Al and Ga do strongly. Plane-wave PAW DFT on slabs in the DFT code, with no zero-point terms. A learned potential proposed the structures, r²SCAN+rVV10 converged them, and any other method is a single point on those. This sort missed our check against the temperatures at which chlorosilanes begin to exchange Cl for F on fluoride powders, which tests only an order. Over 14 cases, the path's highest point over the free reagent in r²SCAN+rVV10 put 16 of 22 like pairs (73%) in the measured order, where the mark was 75% and chance gives 50%. No other reagent or sort of surface was tested. Si(CH₃)₄, which doesn't react, lay above SiCl₄ on 5 of the 5 fluorides that have both values, where the mark was 5 of 6. No single step's measured barrier was found. RPBE has no dispersion term, so can put a state that dispersion binds, as it does a large adsorbed molecule, far too high. The methods' agreement is therefore also counted without it. A value “on a cluster” is a hybrid's on the slab, corrected to the named method on a cluster that is cut from it, and so isn't independent of that hybrid's. A search with twice the effort and another seed led DFT to a highest saddle or a product over 0.1 eV lower in 8 of 28 repeated cases (by up to 1.19 eV), and to another sort of outcome in 3. On bare oxides alone, it found a lower one in 4 of 7. "], "members": [{"member": "SiCl(CH₃)₃", "note": "F* + SiCl(CH₃)₃ → Cl* + SiF(CH₃)₃. Its own record lists a doubt.", "r²SCAN+rVV10": -0.46, "CCSD(T) on a cluster": -0.49, "HSE06-D3(BJ)": -0.52, "rev-vdW-DF2": -0.39, "RPBE": 0.23, "ωB97M-V": -0.49}, {"member": "SiCl₂(CH₃)₂", "note": "F* + SiCl₂(CH₃)₂ → Cl* + SiFCl(CH₃)₂. Its own record lists a doubt.", "r²SCAN+rVV10": -0.42, "CCSD(T) on a cluster": -0.45, "HSE06-D3(BJ)": -0.49, "rev-vdW-DF2": -0.35, "RPBE": 0.24, "ωB97M-V": -0.46}, {"member": "SiCl₃(CH₃)", "note": "F* + SiCl₃(CH₃) → Cl* + SiFCl₂(CH₃). Its own record lists a doubt.", "r²SCAN+rVV10": -0.42, "CCSD(T) on a cluster": -0.44, "HSE06-D3(BJ)": -0.49, "rev-vdW-DF2": -0.35, "RPBE": 0.23, "ωB97M-V": -0.45}, {"member": "SiCl₄", "note": "F* + SiCl₄ → Cl* + SiFCl₃. Its own record lists a doubt.", "r²SCAN+rVV10": -0.39, "CCSD(T) on a cluster": -0.4, "HSE06-D3(BJ)": -0.46, "rev-vdW-DF2": -0.32, "RPBE": 0.24, "ωB97M-V": -0.42}, {"member": "SiHCl(CH₃)₂", "note": "F* + SiHCl(CH₃)₂ → Cl* + SiHF(CH₃)₂. Its own record lists a doubt.", "r²SCAN+rVV10": -0.53, "CCSD(T) on a cluster": -0.57, "HSE06-D3(BJ)": -0.6, "rev-vdW-DF2": -0.44, "RPBE": 0.32, "ωB97M-V": -0.57}], "agreement": {"margin": 0.03, "all methods but CCSD(T) on a cluster and RPBE": {"on_each_member's_sign": {"agree": 5, "disagree": 0}, "on_each_pair's_order": {"agree": 5, "disagree": 0, "too_close_to_tell": 5}}, "all methods": {"on_each_member's_sign": {"agree": 0, "disagree": 5}, "on_each_pair's_order": {"agree": 0, "disagree": 4, "too_close_to_tell": 6}}, "HSE06-D3(BJ) against r²SCAN+rVV10": {"on_each_member's_sign": {"agree": 5, "disagree": 0}, "on_each_pair's_order": {"agree": 5, "disagree": 0, "too_close_to_tell": 5}, "mean_difference": -0.068, "mean_absolute_difference_as_percent_of_the_mean_size": 15.3, "mean_absolute_difference_in_changes_between_members_as_percent_of_their_mean_size": 6.3}, "rev-vdW-DF2 against r²SCAN+rVV10": {"on_each_member's_sign": {"agree": 5, "disagree": 0}, "on_each_pair's_order": {"agree": 7, "disagree": 0, "too_close_to_tell": 3}, "mean_difference": 0.074, "mean_absolute_difference_as_percent_of_the_mean_size": 16.7, "mean_absolute_difference_in_changes_between_members_as_percent_of_their_mean_size": 12.5}, "ωB97M-V against r²SCAN+rVV10": {"on_each_member's_sign": {"agree": 5, "disagree": 0}, "on_each_pair's_order": {"agree": 6, "disagree": 0, "too_close_to_tell": 4}, "mean_difference": -0.034, "mean_absolute_difference_as_percent_of_the_mean_size": 7.7, "mean_absolute_difference_in_changes_between_members_as_percent_of_their_mean_size": 9.4}, "CCSD(T) on a cluster against r²SCAN+rVV10": {"on_each_member's_sign": {"agree": 5, "disagree": 0}, "on_each_pair's_order": {"agree": 7, "disagree": 0, "too_close_to_tell": 3}, "mean_difference": -0.026, "mean_absolute_difference_as_percent_of_the_mean_size": 5.9, "mean_absolute_difference_in_changes_between_members_as_percent_of_their_mean_size": 21.9}, "RPBE against r²SCAN+rVV10": {"on_each_member's_sign": {"agree": 0, "disagree": 5}, "on_each_pair's_order": {"agree": 0, "disagree": 4, "too_close_to_tell": 6}, "mean_difference": 0.696, "mean_absolute_difference_as_percent_of_the_mean_size": 156.8, "mean_absolute_difference_in_changes_between_members_as_percent_of_their_mean_size": 150.0}}}, {"quantity": "the reaction energy, in eV", "methods_and_checks": ["A model of a step in thermal atomic layer etching. Materials and reagents are varied systematically, so this pair needn't be a known or workable etch. A star marks what is bound to the surface. Each gas is the one written molecule, though some would condense or form dimers, as those of Al and Ga do strongly. Plane-wave PAW DFT on slabs in the DFT code, with no zero-point terms. A learned potential proposed the structures, r²SCAN+rVV10 converged them, and any other method is a single point on those. This sort missed our check against the temperatures at which chlorosilanes begin to exchange Cl for F on fluoride powders, which tests only an order. Over 14 cases, the path's highest point over the free reagent in r²SCAN+rVV10 put 16 of 22 like pairs (73%) in the measured order, where the mark was 75% and chance gives 50%. No other reagent or sort of surface was tested. Si(CH₃)₄, which doesn't react, lay above SiCl₄ on 5 of the 5 fluorides that have both values, where the mark was 5 of 6. No single step's measured barrier was found. RPBE has no dispersion term, so can put a state that dispersion binds, as it does a large adsorbed molecule, far too high. The methods' agreement is therefore also counted without it. A value “on a cluster” is a hybrid's on the slab, corrected to the named method on a cluster that is cut from it, and so isn't independent of that hybrid's. A search with twice the effort and another seed led DFT to a highest saddle or a product over 0.1 eV lower in 8 of 28 repeated cases (by up to 1.19 eV), and to another sort of outcome in 3. On bare oxides alone, it found a lower one in 4 of 7. "], "members": [{"member": "SiCl(CH₃)₃", "note": "F* + SiCl(CH₃)₃ → Cl* + SiF(CH₃)₃. Its own record lists a doubt.", "r²SCAN+rVV10": 0.26, "CCSD(T) on a cluster": 0.24, "HSE06-D3(BJ)": 0.18, "rev-vdW-DF2": 0.23, "RPBE": 0.35, "ωB97M-V": 0.22}, {"member": "SiCl₂(CH₃)₂", "note": "F* + SiCl₂(CH₃)₂ → Cl* + SiFCl(CH₃)₂. Its own record lists a doubt.", "r²SCAN+rVV10": 0.19, "CCSD(T) on a cluster": 0.17, "HSE06-D3(BJ)": 0.11, "rev-vdW-DF2": 0.16, "RPBE": 0.29, "ωB97M-V": 0.15}, {"member": "SiCl₃(CH₃)", "note": "F* + SiCl₃(CH₃) → Cl* + SiFCl₂(CH₃). Its own record lists a doubt.", "r²SCAN+rVV10": 0.14, "CCSD(T) on a cluster": 0.11, "HSE06-D3(BJ)": 0.06, "rev-vdW-DF2": 0.12, "RPBE": 0.25, "ωB97M-V": 0.1}, {"member": "SiCl₄", "note": "F* + SiCl₄ → Cl* + SiFCl₃. Its own record lists a doubt.", "r²SCAN+rVV10": 0.12, "CCSD(T) on a cluster": 0.09, "HSE06-D3(BJ)": 0.05, "rev-vdW-DF2": 0.11, "RPBE": 0.24, "ωB97M-V": 0.08}, {"member": "SiHCl(CH₃)₂", "note": "F* + SiHCl(CH₃)₂ → Cl* + SiHF(CH₃)₂. Its own record lists a doubt.", "r²SCAN+rVV10": 0.26, "CCSD(T) on a cluster": 0.24, "HSE06-D3(BJ)": 0.18, "rev-vdW-DF2": 0.23, "RPBE": 0.37, "ωB97M-V": 0.22}], "agreement": {"margin": 0.03, "all methods but CCSD(T) on a cluster and RPBE": {"on_each_member's_sign": {"agree": 5, "disagree": 0}, "on_each_pair's_order": {"agree": 8, "disagree": 0, "too_close_to_tell": 2}}, "all methods": {"on_each_member's_sign": {"agree": 5, "disagree": 0}, "on_each_pair's_order": {"agree": 8, "disagree": 0, "too_close_to_tell": 2}}, "HSE06-D3(BJ) against r²SCAN+rVV10": {"on_each_member's_sign": {"agree": 5, "disagree": 0}, "on_each_pair's_order": {"agree": 8, "disagree": 0, "too_close_to_tell": 2}, "mean_difference": -0.078, "mean_absolute_difference_as_percent_of_the_mean_size": 40.2, "mean_absolute_difference_in_changes_between_members_as_percent_of_their_mean_size": 5.0}, "rev-vdW-DF2 against r²SCAN+rVV10": {"on_each_member's_sign": {"agree": 5, "disagree": 0}, "on_each_pair's_order": {"agree": 8, "disagree": 0, "too_close_to_tell": 2}, "mean_difference": -0.024, "mean_absolute_difference_as_percent_of_the_mean_size": 12.4, "mean_absolute_difference_in_changes_between_members_as_percent_of_their_mean_size": 12.5}, "ωB97M-V against r²SCAN+rVV10": {"on_each_member's_sign": {"agree": 5, "disagree": 0}, "on_each_pair's_order": {"agree": 8, "disagree": 0, "too_close_to_tell": 2}, "mean_difference": -0.04, "mean_absolute_difference_as_percent_of_the_mean_size": 20.6, "mean_absolute_difference_in_changes_between_members_as_percent_of_their_mean_size": 0.0}, "CCSD(T) on a cluster against r²SCAN+rVV10": {"on_each_member's_sign": {"agree": 5, "disagree": 0}, "on_each_pair's_order": {"agree": 8, "disagree": 0, "too_close_to_tell": 2}, "mean_difference": -0.024, "mean_absolute_difference_as_percent_of_the_mean_size": 12.4, "mean_absolute_difference_in_changes_between_members_as_percent_of_their_mean_size": 7.5}, "RPBE against r²SCAN+rVV10": {"on_each_member's_sign": {"agree": 5, "disagree": 0}, "on_each_pair's_order": {"agree": 8, "disagree": 0, "too_close_to_tell": 2}, "mean_difference": 0.106, "mean_absolute_difference_as_percent_of_the_mean_size": 54.6, "mean_absolute_difference_in_changes_between_members_as_percent_of_their_mean_size": 17.5}}}]}